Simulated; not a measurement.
{"kind": "the pinning of a ferroelectric domain wall by a point defect", "material": "Hf₀.₅Zr₀.₅O₂ (ordered, in planes that alternate along c)", "phase": "the polar orthorhombic phase (Pca2₁), with its long axis a, its polar and spacer layers of oxygen stacked along b, and its polar axis c. Its non-polar parent is taken as the cubic fluorite", "condition": "on its own relaxed lattice", "wall": "180° wall on (100), with the tetragonal pattern reversed and the polar layers in register", "domains": "B is A under the operation (a,b,−c) about a cation's site of the cubic fluorite. The tetragonal pattern is the oxygen columns' alternating shift along a.", "route": "As the wall moves, the threefold oxygens pass through the cations' plane, into the next tetrahedron along c.", "defect": "Ti in place of Hf, neutral", "site": "at (0, 0, 0) of the non-polar parent's cell", "method": "Plane-wave PAW DFT at 0 K, with no applied field and no zero-point energy, in our DFT code, whose builds are named with the runs below. The main method is r²SCAN+rVV10, on whose forces the structures were relaxed. The periodic cell has 192 sites and two walls, and is 42 Å long. Its vectors are held at the clean cell's, midway through a step. The defect repeats every 7.1 Å along the wall, one to 51 Å², and every energy is for that area. One wall was put at 6 places, 2.6 Å apart. At each, the defect began on its own site, wherever the switching had carried that, and its diffusion wasn't searched. Deep in a domain the defect lies 11.8 Å or more from either wall. Each time DFT relaxed it, the learned potential PET-MAD then relaxed 11 shaken copies, and DFT tried the lowest other forms that it found, and those from the wall's other places, if any. PET-MAD also relaxed up to 12 starts each time with one nearby oxygen moved by about 1 Å. DFT tried up to three low forms from those, and any like forms from the other places, short of a hop, which lowered none of the structures. A wall's stated distance leaves out any slide or lean of under a fifth of a step. At its lowest place, the host's moves and any empty site count from a clean cell whose wall lies only about there, which can shift them by 0.1 Å or more. A climbing elastic band joins each place to the next. It began on the clean wall's path, and on another too where PET-MAD found a lower one from other orders of the moving rows. The values in r²SCAN, PBEsol, LDA and HSE06 are single points on the main method's structures, stretched to each one's own lattice, which tend to agree better than separate relaxations would. Our DFT code's energies are on a shifted 2×2×1 k-mesh, at a cutoff of 540 eV (510 in HSE06). Its search for lower electronic states was on for each of those points, which were closed shells, without spin.", "numerical_checks": "For 55 cases in AlN, GaN and ZnO, a cell of 1.5 or 2 times the area, with longer columns, changed 54 bindings by 0.012 eV on average (7% of their mean size, and 0.15 eV at most, though some under 0.04 eV rose by half or more), and one by 0.22 eV, or 46% (GaN's N vacancy with a charge of +3, which took another form in the wider cell). But the barrier through the defect, less the clean wall's, fell in 46 of the 47 that have one, on average by about 100% of its mean size, and in nine enough to change its sign. For three defects in PbTiO₃, at 2.25 times the area, those two changes were 27% and 87%. For six at HfO₂'s Pbca wall, at twice the area, they were 7% and 104%, and for a charged vacancy the second changed sign. At another of HfO₂'s (010) walls three bindings fell by 8 to 38%, most for a charged vacancy that had held the wall partway through a step. So barriers, and such bindings, hold only for the cell that is named. Other walls of fluorites, and the niobates, hadn't been compared so. In 16 cases VASP's bindings on the same structures differed by 4% on average. Three times as many shaken copies changed none of 15 defects in AlN, HfO₂ and PbTiO₃ by over 1 meV, but shakes can miss a lower form altogether. Only fluorites can have had such starts, and the method says if they did. ", "series": ["The 180° wall on (100), with the tetragonal pattern reversed and the polar layers in register, moving so that the threefold oxygens pass through the cations' plane, into the next tetrahedron along c, in Hf₀.₅Zr₀.₅O₂ (ordered, in planes that alternate along c), on its own relaxed lattice, with a defect at (0, 0, 0) of the non-polar parent's cell, in a supercell of 192 sites, changing the defect", "The 180° wall on (100), with the tetragonal pattern reversed and the polar layers in register, moving so that the threefold oxygens pass through the cations' plane, into the next tetrahedron along c, with Ti in place of a cation, neutral, at (0, 0, 0) of the non-polar parent's cell, in a supercell of 192 sites, changing the crystal"], "lab_check": "No measured wall energy, barrier or binding energy was found for HfO₂ or ZrO₂, so these values are unchecked. Of the first twelve 180° walls calculated in Hf₀.₅Zr₀.₅O₂, the main method's lowest is the one that is locally Pbca, which is the one that has been imaged (PMC8814215). That is a weak test, since earlier calculations agree. A preprint's line scans find more La at two of HfO₂'s walls than in the domains (arXiv:2603.15041), and our mark, set beforehand, was that La paired with a vacancy binds by over 0.05 eV at more than half of the walls. It does so at four of the six that were calculated, one of them by only 0.07 eV, and the other two give no binding, since the vacancy hops. That too is weak, as it tests only a sign, and our rule for telling a hop was settled after those runs.", "doubts": ["Some of these results are doubtful; see the notes after them."], "frame": "The wall lies in the xy plane, with the domain A above it and B below, and a step moves it upwards, so that B grows. From the non-polar parent, A's cations are shifted against its anions towards +x, and B's towards −x, and at a 90° wall both towards +z as well. A row is a line of atoms along x.", "meanings": "The binding energy is how far the lowest of the wall's places lies below the defect deep in the domain that it prefers. It's about zero or negative for a defect that repels the wall. The highest climb is the largest rise from any place to a later one as the wall passes, where steps beyond those calculated are taken to have the clean barrier.", "binding_energy_eV": {"r²SCAN+rVV10": 0.118, "r²SCAN": 0.126, "PBEsol": 0.122, "LDA": 0.114, "HSE06": 0.146}, "energy_deep_in_B_less_that_deep_in_A_eV": {"r²SCAN+rVV10": -0.001, "r²SCAN": -0.003, "PBEsol": -0.002, "LDA": -0.002, "HSE06": -0.003}, "clean_wall's_barrier_eV": {"r²SCAN+rVV10": 0.112, "r²SCAN": 0.105, "PBEsol": 0.116, "LDA": 0.138, "HSE06": 0.106}, "highest_climb_to_pass_the_defect_upwards_and_downwards_eV": {"r²SCAN+rVV10": [0.233, 0.25], "r²SCAN": [0.235, 0.261], "PBEsol": [0.239, 0.249], "LDA": [0.252, 0.254], "HSE06": [0.255, 0.288]}, "agreement": "The methods agree on the sign of the defect's binding energy to the wall, and span 22% of the largest value. The methods agree on the sign of the highest climb to pass the defect, in the harder direction, less the clean wall's barrier, and span 37% of the largest value.", "as_the_wall_passes": {"states": ["defect deep in A", "wall 6.5 Å below the defect", "top of band 1", "wall 3.9 Å below the defect", "top of band 2", "wall 1.2 Å below the defect", "top of band 3", "wall 0.6 Å above the defect", "top of band 4", "wall 4.0 Å above the defect", "top of band 5", "wall 6.6 Å above the defect", "defect deep in B"], "energies_eV": {"r²SCAN+rVV10": [0.0, 0.006, 0.125, 0.029, 0.131, -0.016, -0.001, -0.119, 0.032, 0.0, 0.114, 0.009, -0.001], "r²SCAN": [0.0, 0.012, 0.128, 0.039, 0.133, -0.016, -0.013, -0.129, 0.026, 0.001, 0.106, 0.008, -0.003], "PBEsol": [0.0, 0.004, 0.122, 0.023, 0.126, -0.018, 0.005, -0.124, 0.028, 0.0, 0.115, 0.009, -0.002], "LDA": [0.0, -0.003, 0.128, 0.009, 0.133, -0.019, 0.024, -0.115, 0.038, -0.002, 0.136, 0.01, -0.002], "HSE06": [0.0, 0.015, 0.133, 0.046, 0.139, -0.011, -0.01, -0.149, 0.019, 0.002, 0.106, 0.009, -0.003]}}, "in_r²SCAN+rVV10": {"clean_wall_energy_mJ_per_m2": 250, "single_domain": {"lattice_Å": {"a": 5.251, "b": 5.039, "c": 5.063}, "change_of_polarisation_as_the_wall_passes_by_Berry_phases_µC_per_cm2": 134.4}, "deep_in_A": {"Ti in place of Hf": {"distances_to_the_nearest_counter_ions_Å": [1.85, 2.0, 2.02, 2.07, 2.08, 2.25, 2.35, 3.28], "Bader_charge": 2.35}, "furthest_move_of_a_host_atom": "O, by 0.14 Å"}, "deep_in_B": {"Ti in place of Hf": {"distances_to_the_nearest_counter_ions_Å": [1.85, 2.0, 2.02, 2.06, 2.07, 2.25, 2.35, 3.27], "Bader_charge": 2.35}, "furthest_move_of_a_host_atom": "O, by 0.14 Å"}, "at_the_lowest_of_the_wall's_places": {"Ti in place of Hf": {"distances_to_the_nearest_counter_ions_Å": [1.84, 1.94, 1.96, 2.02, 2.16, 2.24, 3.04, 3.08], "Bader_charge": 2.34}, "furthest_move_of_a_host_atom": "O, by 0.39 Å"}}, "from_the_last_filled_level_to_the_first_empty_one_on_the_k-mesh_deep_in_A_deep_in_B_and_at_the_lowest_place_eV": {"r²SCAN+rVV10": [3.26, 3.29, 3.26], "HSE06": [4.52, 4.55, 4.51], "with_the_walls_and_no_defect": {"r²SCAN+rVV10": 4.36, "HSE06": 5.48}}, "structure_in_r²SCAN+rVV10": {"about": "The atoms within 3.9 Å of the defect at the lowest of the wall's places, in Å from it.", "atoms": ["Ti 0.000 0.000 0.000", "O -0.471 -1.619 -0.745", "O 0.456 -0.920 1.642", "O 1.240 0.745 -1.316", "O -1.266 1.089 1.142", "O -1.246 0.923 -1.500", "O 1.211 1.488 1.154", "O 2.866 -0.899 0.440", "O -2.923 -0.899 0.398", "O -0.307 3.115 -0.773", "Zr -2.425 2.258 -0.301", "Zr 2.454 -0.017 2.253", "O 1.974 -1.849 -2.058", "Zr 2.491 2.305 -0.282", "Hf 0.069 2.233 -2.587", "Hf -0.135 2.272 2.628", "Zr -2.750 -0.049 2.288", "O -0.603 -1.065 -3.426", "Hf -0.072 -2.686 2.585", "Hf 0.073 -2.765 -2.550", "Zr -2.572 -2.734 -0.282", "Zr -2.500 -0.093 -2.889", "Zr 2.638 -2.781 -0.301", "Zr 2.590 -0.082 -2.886", "O 1.244 -3.512 1.125"]}, "notes_on_the_results": {"doubts": ["From 1 of its places all or part of the flat wall leant or moved, as it relaxed or in the search for lower forms.", "At its lowest place the wall is partway through a step. Holding it there costs more for a larger area, so the binding depends on the defects' spacing."]}, "run_times": ["r²SCAN+rVV10 relaxation of the unit cell in our DFT code, with starts or steps proposed by the learned potential PET-MAD, and its Berry phases (12 atoms): 55 s on 8 vCPUs (AMD EPYC).", "r²SCAN+rVV10 relaxations and elastic bands of a clean wall in our DFT code, with starts or steps proposed by the learned potential PET-MAD and a rough term for long-range fields (96 atoms): 1,049 s on 16 vCPUs (AMD EPYC).", "r²SCAN+rVV10 single points in our DFT code, with a search for lower electronic states, 3 runs (96 to 192 atoms): 514 to 8,683 s each on 16 vCPUs (AMD EPYC, Intel Xeon).", "r²SCAN+rVV10 relaxations and elastic bands of the clean wall in the defect's cell, in our DFT code, with starts or steps proposed by the learned potential PET-MAD (192 atoms): 2,527 s on 32 vCPUs (AMD EPYC).", "r²SCAN+rVV10 relaxations of the defect with the wall at one place, in our DFT code, with starts or steps proposed by the learned potential PET-MAD, 8 runs (192 atoms): 251 to 799 s each on 16 vCPUs (AMD EPYC, Intel Xeon).", "r²SCAN+rVV10 relaxations in our DFT code, where the defect's forms at the wall's places differed, from each other's (192 atoms): 1,182 s on 16 vCPUs (Intel Xeon).", "a search by the learned potential PET-MAD for forms of the defect with one anion moved far, and r²SCAN+rVV10 relaxations in our DFT code of any low ones, 8 runs (192 atoms): 71 to 598 s each on 16 vCPUs (AMD EPYC, Intel Xeon).", "r²SCAN+rVV10 elastic bands of one step of the wall, in our DFT code, with starts or steps proposed by the learned potential PET-MAD, 5 runs (192 atoms): 1,150 to 2,911 s each on 16 vCPUs (AMD EPYC, Intel Xeon).", "r²SCAN relaxation of the unit cell in our DFT code, with starts or steps proposed by the learned potential PET-MAD, and its Berry phases (12 atoms): 61 s on 8 vCPUs (AMD EPYC).", "r²SCAN single points in our DFT code, with a search for lower electronic states, 2 runs (192 atoms): 1,567 to 2,535 s each on 16 vCPUs (AMD EPYC, Intel Xeon).", "PBEsol relaxation of the unit cell in our DFT code, with starts or steps proposed by the learned potential PET-MAD, and its Berry phases (12 atoms): 62 s on 8 vCPUs (AMD EPYC).", "PBEsol single points in our DFT code, with a search for lower electronic states, 2 runs (192 atoms): 370 to 1,371 s each on 16 vCPUs (Intel Xeon).", "LDA relaxation of the unit cell in our DFT code, with starts or steps proposed by the learned potential PET-MAD, and its Berry phases (12 atoms): 55 s on 8 vCPUs (AMD EPYC).", "LDA single points in our DFT code, with a search for lower electronic states, 2 runs (192 atoms): 613 to 690 s each on 16 vCPUs (Intel Xeon).", "HSE06 relaxation of the unit cell in our DFT code, with starts or steps proposed by the learned potential PET-MAD (12 atoms): 60 s on 8 vCPUs (AMD EPYC).", "HSE06 single points in our DFT code, with a search for lower electronic states, 2 runs (192 atoms): 3,895 to 8,716 s each on 32 vCPUs (AMD EPYC)."]}